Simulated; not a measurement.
{"formula": "YNiC2", "space_group": "Amm2", "property": "the elastic constants, and the bulk, shear and Young's moduli, in a hybrid", "method": {"name": "small strains in a hybrid, starting from the crystal as relaxed in r²SCAN0", "program": "dft", "run_in": "r²SCAN0", "as_run": ["The DFT code strained the relaxed crystal in r²SCAN0. Its stresses are corrected for a coarse k-mesh by runs of r²SCAN. r²SCAN has next to no gap there, so a second coarse mesh checks that correction. With unscreened exchange a metal's shear constants may be further off."], "by_quantity": ["bulk modulus: r²SCAN0, Hill's mean"], "in_general": "The crystal is strained slightly along each independent direction, in the hybrid that relaxed it and its own magnetic order. Each cell's atoms are relaxed on a coarse k-mesh, and r²SCAN's change of stress on a fine one corrects for that, except in a magnetic or correlated insulator, or where a strain nearly closes r²SCAN's gap. The moduli are Hill's means at 0 K. The DFT code relaxes the crystal and each strained cell's atoms, and gives the stresses. Our own scripts combine them and fit the constants.", "caveats": ["Those differ slightly, which adds to the error of any difference between the runs, and can by itself fail a check."]}, "notes": ["The DFT code strained the relaxed crystal in r²SCAN0. Its stresses are corrected for a coarse k-mesh by runs of r²SCAN. r²SCAN has next to no gap there, so a second coarse mesh checks that correction. With unscreened exchange a metal's shear constants may be further off."], "structure": {"cell": {"a": 3.591, "b": 4.448, "c": 5.989}, "sites": [["Y", "2a", 0, 0, 0], ["Ni", "2b", 0.5, 0, 0.3945], ["C", "4e", 0.5, 0.1524, 0.6995]], "relaxed_in": "r²SCAN0", "starting_structure": "a calculated one from the Materials Project"}, "values": {"bulk_modulus_in_GPa": 173, "shear_modulus_in_GPa": 114, "Young's_modulus_in_GPa": 281}, "notes_on_the_results": {"notes": ["Elastic constants in GPa (atoms relaxed under strains of about 2%, x along a and y in the plane of a and b): C₁₁ = 242, C₁₂ = 75.7, C₁₃ = 66.2, C₂₂ = 407, C₂₃ = 165, C₃₃ = 372, C₄₄ = 160, C₅₅ = 96.0, C₆₆ = 94.1.", "A polycrystal, by Hill's mean: bulk modulus 173 GPa, shear modulus 114 GPa, Young's modulus 281 GPa, Poisson's ratio 0.23.", "With 756 k-points on the coarse mesh in place of 729, the bulk and shear moduli are 173 and 114 GPa, and single strains' stiffnesses move by up to 2%.", "Held at r²SCAN0's lattice and not its own, and with its atoms relaxed, r²SCAN gives a bulk modulus of 175 GPa and a shear modulus of 108 GPa."], "on_the_method": {"caveats": ["With 756 k-points on the coarse mesh in place of 729, the bulk and shear moduli are 173 and 114 GPa, and single strains' stiffnesses move by up to 2%."]}}, "run_times": {"this_calculation": ["r²SCAN relaxation in a fixed cell for the elastic constants, 7 runs (4 atoms, 8,400 k-points): from 63 s (5 steps) to 4.3 min (6 steps) on 16 vCPUs, summing to 16 min.", "r²SCAN0 relaxation in a fixed cell for the elastic constants, 6 runs (4 atoms, 9×9×9 k-mesh): from 2.9 min (4 steps) to 11 min (7 steps) on 16 vCPUs (AMD EPYC), summing to 31 min.", "r²SCAN single point for the elastic constants, 12 runs (4 atoms): from 13 s (9×9×9 k-mesh) to 24 s (756 k-points) on 4 vCPUs, summing to 3.4 min.", "r²SCAN single point for the elastic constants, 6 runs (4 atoms, 8,400 k-points): 18 to 37 s each on 16 vCPUs, summing to 2.7 min.", "r²SCAN0 single point for the elastic constants, 6 runs (4 atoms, 756 k-points): 69 s to 2.1 min each on 16 vCPUs, summing to 8.9 min.", "Together these used 16 vCPU-hours."]}}